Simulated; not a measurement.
{"formula": "La3Fe4CmO12", "space_group": "Pm", "property": "orbital make-up of the electronic states", "method": {"name": "r²SCAN+U (U = 2.5 eV on Fe), with Löwdin's projections of the states", "program": "our DFT code", "known_error": "In our tests on eleven compounds of Cr to Ni, VASP's U, which acts on other orbitals than our DFT code's, gave the d states 1 to 9 points more of the valence edge, in one made the lowest empty state another band's, and moved the d states' centre up by up to 0.4 eV and the anion's p down by up to 0.6 in the five where those were compared, while another choice of orbitals often changes a share by 10 to 60% of itself."}, "notes": ["Our DFT code projects the states on free atoms' orbitals, made orthogonal by Löwdin's method, and our own script averages over energy, so counts and shares are approximate.", "A shell's centre is the mean energy of the middle 80% of its filled states, over all its element's atoms, and its marks are the means around their 10% and 90% points. Its count includes its share of the bonds, so a formally empty shell has one too.", "What a shell has below the lowest energy that is counted, as in the 2s bands of N, O and F, is left out, so its count can be short.", "Energies are from the valence-band top, and states are counted down to −12 eV. A shell may have gaps between its marks, so its centre is a mean and needn't be a level. Weight in a distant band can pull a mark far out, and the centre too.", "The U lowers the filled states of the shell that it acts on and raises the empty ones, so these figures depend on its size.", "In reality the 5f states of Cm are much changed by spin–orbit coupling and by correlation, which are left out, so their figures are only a rough guide.", "The shares of the highest filled and the lowest empty state are means over any states that are degenerate with them. Those within 0.3 eV can differ, since a flatter band nearby can outweigh that state.", "The rest of the states lies in shells that aren't named, such as most elements' outer s, or in no orbital, as between the atoms. Most metals' empty p shells aren't projected on, so their neighbours' counts and shares take in part of that weight.", "The d shells of La and Cm are wide enough to take in part of the neighbours' states, so their weight in the filled states can be too high.", "The f shell of La is empty in the free atom, so its count is mixed in from other states, and its weight in the filled states depends much on the projection.", "r²SCAN puts the empty f levels of La too low, so their share of the lowest empty states can be too high.", "The remaining notes are on the crystal's structure and ground state.", "Nearly all the compounds of Cm from which the hull is built are copies of like elements' compounds, so a missing competing phase is likelier than usual.", "In our tests on oxides, the gap in r²SCAN with a U missed measured ones by 0.5 eV on average, and was about as often too wide as too narrow.", "With spin–orbit coupling a gap in r²SCAN+U is usually too narrow, so it needn't be nearer the real one than the gap without.", "r²SCAN+U can choose the wrong magnetic order, or give one to a crystal that really has none."], "caution": "The crystal's structure or ground state is in some doubt; see the notes after the results.", "values": {"filled_shells": {"La 5d": {"electrons_per_atom": 1.2, "centre_eV": -3.02, "lower_mark_eV": -5.2, "upper_mark_eV": -1.4}, "La 4f": {"electrons_per_atom": 0.2, "centre_eV": -2.1, "lower_mark_eV": -4.3, "upper_mark_eV": -0.9}, "Fe 3d": {"electrons_per_atom": 5.7, "centre_eV": -5.52, "lower_mark_eV": -6.6, "upper_mark_eV": -1.6}, "Cm 6d": {"electrons_per_atom": 1.2, "centre_eV": -3.07, "lower_mark_eV": -5.3, "upper_mark_eV": -1.2}, "Cm 5f": {"electrons_per_atom": 7.1, "centre_eV": -1.03, "lower_mark_eV": -2.3, "upper_mark_eV": -0.4}, "O 2p": {"electrons_per_atom": 5.0, "centre_eV": -2.51, "lower_mark_eV": -5.1, "upper_mark_eV": -0.8}}, "shares_within_0.3_eV_of_the_valence_band_top_percent": {"O 2p": 66, "Cm 5f": 16, "Fe 3d": 13, "La 5d": 1, "Cm 6d": 1, "the rest": 3}, "shares_within_0.3_eV_of_the_conduction_band_bottom_percent": {"Fe 3d": 87, "O 2p": 8, "La 5d": 2, "La 4f": 1, "Cm 5f": 1, "the rest": 1}, "shares_of_the_highest_filled_state_percent": {"O 2p": 75, "Fe 3d": 14, "Cm 5f": 8, "the rest": 3}, "shares_of_the_lowest_empty_state_percent": {"Fe 3d": 85, "O 2p": 6, "La 4f": 3, "Cm 5f": 2, "La 5d": 2, "the rest": 1}, "other_spins_edge_below_the_valence_band_top_eV": 0.04, "other_spins_edge_above_the_conduction_band_bottom_eV": 0.01, "top_and_bottom_have_opposite_spins": true}, "structure": {"cell": {"a": 5.525, "b": 7.847, "c": 5.599, "beta": 90.15}, "sites": [["La", "1a", 0, 0, 0], ["La", "1a", 0.4838, 0, 0.4963], ["La", "1b", 0.5005, 0.5, 0.5723], ["Fe", "2c", 0.4914, 0.252, 0.0339], ["Fe", "2c", 0.9937, 0.2514, 0.5367], ["Cm", "1b", 0.9804, 0.5, 0.0827], ["O", "1a", 0.5691, 0, 0.0494], ["O", "1a", 0.915, 0, 0.554], ["O", "1b", 0.0704, 0.5, 0.5075], ["O", "1b", 0.4001, 0.5, 0.0167], ["O", "2c", 0.2064, 0.2087, 0.2474], ["O", "2c", 0.283, 0.2091, 0.7444], ["O", "2c", 0.7088, 0.2936, 0.3189], ["O", "2c", 0.7841, 0.2977, 0.8262]], "relaxed_in": "r²SCAN+U (U = 2.5 eV on Fe)", "starting_structure": "a guess, made by putting other elements into another crystal's structure, with its cell estimated from like compounds, by learned potentials and a fit to DFT's volumes"}, "ground_state": {"method": "r²SCAN+U", "program": "our DFT code", "energy_above_hull_meV_per_atom": 3, "magnetic_order": "ferrimagnetic", "kind_of_order_is_decided_in_this_method": false}, "notes_on_the_results": {"notes": ["The remaining notes are on the crystal's structure and ground state.", "The magnetic order is undecided, since most of the net moment is that of Cm spins, alone or in chains or layers, on which the other spins' couplings largely cancel, and no order was obtained that differs only in that these alternate."]}, "run_times": {"this_property": ["Our DFT code, r²SCAN+U single point with density of states (20 atoms, 100 k-points, 700-point k-mesh for the density of states, spin-polarised): 13 min on 16 vCPUs (Intel Xeon)."]}}